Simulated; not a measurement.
{"formula": "Tb6FeSb2", "space_group": "P-62m", "property": "surface energy and work function", "of": {"face": "(1 0 -1 0)", "termination": "Tb, with Sb at 0.51 Å beneath it as cut"}, "method": {"name": "r²SCAN+rVV10 on a slab", "program": "our DFT code", "known_error": "In our r²SCAN tests on four faces of Fe and Ni, work functions were 0.25 to 1.0 eV too low, and Fe's mean surface energy matched measurement; other magnets' are untested."}, "notes": ["The slab was started in the crystal's magnetic order, and no other was tried at the face.", "The surface stress is rough: in our test on one face of a metal, it went from 0.8 to 1.9 N/m with the mesh and the thickness.", "The moments are sizes, for each element's outermost atoms, however deep those lie. Each is within a sphere whose radius is about 0.4 of its atom's shortest bond, so a change in that bond at the face changes the value by that alone.", "The cut breaks 17.6 Tb–Sb (3.21 to 3.25 Å) and 11.7 Tb–Tb (3.59 Å) bonds per nm², for the two new faces together.", "The slab is bare and stoichiometric. A learned potential (PET-OMat) chose its cut and starting positions, from which r²SCAN+rVV10 relaxed it. A reconstruction may have been missed, and no other thickness was tried.", "The values leave out spin–orbit coupling.", "The remaining notes are on the crystal's structure and ground state.", "Tb is calculated as trivalent, with its 4f electrons held in the core, so their moment and levels are left out. Its PAW file is pslibrary's, regenerated with an added f projector that was set by agreement with VASP.", "r²SCAN puts the magnetic metals Cr, Fe and Co too low in energy beside many of their compounds, so one that has been made can seem unstable, most of all where that element is among its competing phases.", "The ground state's values with spin–orbit coupling are our DFT code's without it, plus the changes that VASP finds in r²SCAN, since our DFT code can't add it with our PAW files that hold 4f electrons in the core.", "r²SCAN+rVV10 can give a metal moments that are too large, or that the real one lacks, and can choose the wrong order."], "caution": "The crystal's structure or ground state is in some doubt; see the notes after the results.", "structure": {"cell": {"a": 8.222, "c": 4.146}, "sites": [["Tb", "3f", 0.405, 0, 0], ["Tb", "3g", 0.7622, 0, 0.5], ["Fe", "1a", 0, 0, 0], ["Sb", "2d", "1/3", "2/3", 0.5]], "relaxed_in": "r²SCAN+rVV10", "starting_structure": "a calculated one from the Materials Project", "slab": {"atoms": 18, "thickness_A": 14.2, "surface_cell": {"a": 4.15, "b": 8.22, "gamma": 90.0}}}, "values": {"surface_energy_J_per_m2": 1.09, "work_function_eV": 3.16, "tensile_surface_stress_averaged_over_directions_N_per_m": 0.1, "outer_atoms_move_out_from_slab_middle_A": {"Tb": -0.19}, "moment_within_spheres_of_topmost_atoms_μB": {"Fe": 2.57}, "their_moment_within_spheres_in_the_crystal_μB": {"Fe": 2.67}}, "ground_state": {"method": "r²SCAN+rVV10", "program": "our DFT code", "energy_above_hull_meV_per_atom": 28, "magnetic_order_without_4f_moments": "ferrimagnetic", "kind_of_order_is_decided_in_this_method": false}, "notes_on_the_results": {"notes": ["The remaining notes are on the crystal's structure and ground state.", "The magnetic order is undecided, since the lowest states are too close to rank with confidence.", "Its lanthanide's own metal may have a lower magnetic order or stacking than we have counted, which could raise the energy above the hull slightly."]}, "run_times": {"this_property": ["The learned potential PET-OMat, first guess at the structure, which DFT may not use (9 atoms): 12 s on 4 vCPUs (AMD EPYC).", "The learned potential PET-OMat, screening and relaxations of candidate slabs, 3 runs (at most 96 atoms): from 20 s (1 face) to 2.6 min (10 faces) on 16 vCPUs (Intel Xeon), summing to 3.3 min.", "Our DFT code, r²SCAN+rVV10 relaxation in a fixed cell, 3 runs (spin-polarised, cell with vacuum): from 2.4 min (18 atoms, 45 k-points, 6 steps) to 8.8 min (27 atoms, 25 k-points, 11 steps) on 16 vCPUs (Intel Xeon), summing to 18 min.", "Our DFT code, r²SCAN+rVV10 single point, 6 runs (spin-polarised): from 53 s (9 atoms, 784 k-points) to 14 min (27 atoms, 56 k-points, cell with vacuum) on 16 vCPUs (Intel Xeon), summing to 35 min.", "Together these used 15 vCPU-hours.", "These runs were for 3 cuts of its faces together."]}}